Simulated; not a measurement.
{"property": "hyperfine couplings of a paramagnetic defect, as ESR and ENDOR would see them", "host": "β-Ga₂O₃", "formula": "Ga2O3", "defect": "F on a site of O next to Zn on a site of Ga", "symbol": "F_O–Zn_Ga", "charge": 1, "spin_S": "1/2", "lies_on": "site 1 of Ga's 2 kinds (4 O at a mean 1.84 Å in the crystal) and site 1 of O's 3 kinds (3 Ga at a mean 1.91 Å in the crystal)", "method": "Every coupling is calculated by DFT, and not measured, in the plane-wave PAW program VASP 6.6.1 (a patched build), with the tensors as in Szász, Hornos, Marsman and Gali (Phys. Rev. B 88, 075202). Each is under its method's name: the screened hybrid HSE06; DD-PBE0, an unscreened hybrid with a share of 1/ε∞ = 0.265 of exact exchange (with ε∞ from r²SCAN in our DFT code); the meta-GGA r²SCAN; or the GGA PBEsol. With less exact exchange a trapped carrier tends to spread further. The cell has 170 sites, on r²SCAN's lattice from our DFT code, with the Γ point alone, a cutoff of 405 eV and the PAW files F, Ga_d_GW, O and Zn_GW. The starting structure and the spin came from an earlier search over sites, shapes and spins, in r²SCAN and HSE06 in our DFT code. HSE06 relaxed it at that spin, aiming at forces under 0.05 eV/Å. Each method was then made self-consistent at that one structure and spin, from HSE06's orbitals. The contact term includes VASP's perturbative term for the core's polarisation at F and O, which VASP finds with a GGA's potential in every method. It leaves out the frozen core's polarisation at Ga and Zn. The calculation is scalar-relativistic, with no spin–orbit coupling, and so has no g shift and no orbital term. It has no vibrations either. Nuclear spins, moments and abundances are from EasySpin's table, after Stone (IAEA INDC(NDS)-0658 and 0650). For Zn the quadrupole moment is from Stone's later table (INDC(NDS)-0833).", "lab_check": "For nuclei other than transition-metal guests' own, the method passed its check against 73 measured couplings of 45 centres: HSE06's median error in a coupling's size was 7%, with 65 within 30%. DD-PBE0's was 7%, r²SCAN's 10% and PBEsol's 19%. HSE06's median error in 16 measured quadrupole couplings' sizes was 8%, and 58 of 71 centres had the point group of their source's model. Signs weren't checked, and many of the measured values were read from abstracts or from others' tables. Another 8 measured centres have no finished calculation.", "known_error": "In tests in HSE06 on a few centres, the largest coupling of the atom with the most spin changed by up to 7% in a cell twice as large (5 centres, in SiC, AlN, Si₃N₄ and HfO₂), by up to 3% with a higher cutoff and finer grids (9 centres), and by under 1% when relaxed further (10). In the first two of those tests, weaker couplings changed by up to 11% and 6%. All of those were at the Γ point. For five more centres in smaller cells of InGaZnO₄, In₂O₃ and ZnO, three of them at a mean-value point, the higher cutoff and finer grids changed none by over 4%. In narrower gaps the spin reaches further, and the errors are larger: for Se⁺ in Si, in PBEsol, 512 sites on a mesh changed the nearest Si's coupling by about 20%, and a weaker one by over a factor of two. Each PAW file was tested on a few small radicals or free ions, against all-electron X2C in PySCF in the same functional, with the coupling's operator by our own code. Each isotope below has VASP's error in a for the worst test with s-like spin, and for the worst with pure p or d spin, whose a comes from polarisation alone, where there was such a test. Those errors are percentages of the all-electron HSE06 value, and a positive one lies on the side away from zero. With p or d spin, much of r²SCAN's and PBEsol's difference from HSE06 in a is this error in the core's treatment, so b and the atoms' spins compare the functionals more fairly. The field gradients weren't tested in that way. Quadrupole couplings of B, Zn, Ga, Ge and In may be somewhat off. Searching 61 defects again, with three times the random moves, found a lower state at 7 of their 183 stable charges (4%).", "definitions": "Couplings are for H = S·A·I, with the state's whole spin S, and include the sign of the isotope's magnetic moment. The isotropic part a is the contact term. The axial part b is half of the dipolar principal value of largest size, so an axial tensor has a + 2b along its axis and a − b across it. At g = 2, 28.0 MHz splits a line by 1 mT. Vzz is the electric field gradient's principal value of largest size, and η is |Vxx − Vyy|/|Vzz|. In the methods other than HSE06, b and Vzz are from the principal values whose axes lie nearest to HSE06's. An atom's spin is the net spin, in electrons, of all the space that is nearer to it than to any other atom, so a vacancy's is shared among its neighbours. The parts by angular momentum are those within its PAW sphere, which misses much of a diffuse orbital and can take in some of a neighbour's. Places are in Å from the defect's middle. They and the axes are in the Cartesian frame of the primitive cell below. A small v is a vacancy.", "structure_in_HSE06": {"in_words": "One F lies on a 3-fold site of O, with 1 Zn at 2.02 Å, 2 Ga at 2.07 to 2.10 Å and 1 O at 2.58 Å. One Zn lies on a 4-fold site of Ga, with 3 O at 1.86 to 1.96 Å and 1 F at 2.02 Å. Those two atoms are 2.02 Å apart.", "atoms_as_element_x_y_z_spin": ["F 0.23 0.04 0.99 0.00", "Zn -0.23 -0.04 -0.99 0.00", "O -1.28 -1.57 -1.06 0.00", "O 1.22 0.03 -2.19 0.00", "O -1.21 1.63 -1.26 0.68", "Ga -0.14 1.62 2.26 0.00", "Ga -0.15 -1.59 2.25 0.00", "O -0.29 0.03 3.52 0.00", "O -0.68 1.55 -3.59 0.27"]}, "spin_on_all_atoms_by_element": {"HSE06": {"F": 0.0, "Ga": -0.02, "O": 1.02, "Zn": 0.0}, "DD-PBE0": {"F": 0.0, "Ga": -0.02, "O": 1.02, "Zn": 0.0}, "r²SCAN": {"F": 0.0, "Ga": -0.02, "O": 1.02, "Zn": 0.01}, "PBEsol": {"F": 0.0, "Ga": -0.02, "O": 1.01, "Zn": 0.01}}, "isotopes": {"⁶⁷Zn": {"I": "5/2", "γ/2π_MHz/T": 2.669, "Q_barn": 0.122, "natural_abundance_percent": 4.1, "tests_on_radicals": {"with s-like spin": {"all_electron_a_in_HSE06_MHz": 577, "VASP's_error_percent": {"HSE06": -2, "r²SCAN": -1, "PBEsol": 0}}, "VASP's_error_in_b_in_HSE06_percent": 3}}, "¹⁹F": {"I": "1/2", "γ/2π_MHz/T": 40.078, "natural_abundance_percent": 100.0, "tests_on_radicals": {"with s-like spin": {"all_electron_a_in_HSE06_MHz": 999, "VASP's_error_percent": {"HSE06": -1, "r²SCAN": 7, "PBEsol": 0}}, "with pure p spin": {"all_electron_a_in_HSE06_MHz": 153, "VASP's_error_percent": {"HSE06": 32, "r²SCAN": 205, "PBEsol": 59}}, "VASP's_error_in_b_in_HSE06_percent": 1}}, "¹⁷O": {"I": "5/2", "γ/2π_MHz/T": -5.774, "Q_barn": -0.0256, "natural_abundance_percent": 0.038, "tests_on_radicals": {"with s-like spin": {"all_electron_a_in_HSE06_MHz": -275, "VASP's_error_percent": {"HSE06": 3, "r²SCAN": 15, "PBEsol": 6}}, "with pure p spin": {"all_electron_a_in_HSE06_MHz": -58.8, "VASP's_error_percent": {"HSE06": 5, "r²SCAN": 69, "PBEsol": 19}}, "VASP's_error_in_b_in_HSE06_percent": 2}}, "⁶⁹Ga": {"I": "3/2", "γ/2π_MHz/T": 10.248, "Q_barn": 0.171, "natural_abundance_percent": 60.108, "tests_on_radicals": {"with s-like spin": {"all_electron_a_in_HSE06_MHz": 1783, "VASP's_error_percent": {"HSE06": -1, "r²SCAN": -3, "PBEsol": 0}}, "with pure p spin": {"all_electron_a_in_HSE06_MHz": -310, "VASP's_error_percent": {"HSE06": 22, "r²SCAN": 31, "PBEsol": 5}}, "VASP's_error_in_b_in_HSE06_percent": -2}}}, "about_the_shells": "No symmetry was imposed on the runs. The approximate point group has those of the crystal's operations that keep the nearby atoms within 0.07 Å (0.2 Å in a flexible network, if its bonds match), and the main spins and their couplings within 15%, in HSE06 or on a mesh if one was run. Spins and tensors are averaged over it, since the supercell and its k-point often have less symmetry than the defect. Where they split like nuclei by more than that, the group found is too low. A shell is the nuclei of one element that lie about as far from the defect's middle and whose principal values match within about 5% of the largest, by symmetry or by chance. Its values are their mean, and its place, neighbours and axis are those of one of them. Only the defect's own atoms, those with the most spin and the most strongly coupled are given, and none that lies nearly as close to the defect's image in the next cell. The values are for one frozen structure, whose spin can be gathered on fewer atoms than ESR finds. A real centre that hops or tunnels between like distortions shows their average, and one on another of the host's sites may differ.", "approximate_point_group": "C1", "shells": [{"nucleus": "⁶⁷Zn", "count": 1, "role": "the defect's own", "place_Å": "-0.23 -0.04 -0.99", "from_the_nearest_atom_with_the_most_spin_Å": 1.96, "neighbours": "3 O at 1.86 to 1.96 Å and 1 F at 2.02 Å", "spin_on_each_atom": {"HSE06": 0.002, "DD-PBE0": 0.002, "r²SCAN": 0.007, "PBEsol": 0.01}, "spin_in_its_sphere_in_HSE06": {"s": -0.003, "p": -0.005, "d": 0.009}, "isotropic_a_MHz": {"HSE06": -11.6, "DD-PBE0": -11.6, "r²SCAN": -12.0, "PBEsol": -10.5}, "axial_b_MHz": {"HSE06": -1.01, "DD-PBE0": -0.99, "r²SCAN": -1.47, "PBEsol": -1.5}, "principal_values_in_HSE06_MHz": [-13.6, -10.8, -10.3], "axis_of_b_in_HSE06": "0.75 0.61 0.25", "quadrupole_coupling_eQVzz/h_MHz": {"HSE06": 25.8, "DD-PBE0": 25.8, "r²SCAN": 25.5, "PBEsol": 25.3}, "η_in_HSE06": 0.94}, {"nucleus": "¹⁹F", "count": 1, "role": "the defect's own", "place_Å": "0.23 0.04 0.99", "from_the_nearest_atom_with_the_most_spin_Å": 3.1, "neighbours": "1 Zn at 2.02 Å and 2 Ga at 2.07 to 2.10 Å", "spin_on_each_atom": {"HSE06": 0.0, "DD-PBE0": 0.0, "r²SCAN": 0.0, "PBEsol": 0.001}, "spin_in_its_sphere_in_HSE06": {"p": 0.001}, "isotropic_a_MHz": {"HSE06": -4.16, "DD-PBE0": -3.91, "r²SCAN": -5.38, "PBEsol": -4.03}, "core's_part_of_a_in_HSE06_MHz": -1.21, "axial_b_MHz": {"HSE06": 3.4, "DD-PBE0": 3.44, "r²SCAN": 3.06, "PBEsol": 3.52}, "principal_values_in_HSE06_MHz": [-7.82, -7.32, 2.64], "axis_of_b_in_HSE06": "0.32 -0.26 0.91"}, {"nucleus": "¹⁷O", "count": 1, "role": "the one with the most spin in HSE06", "place_Å": "-1.21 1.63 -1.26", "neighbours": "2 Ga at 1.90 to 2.03 Å and 1 Zn at 1.96 Å", "spin_on_each_atom": {"HSE06": 0.679, "DD-PBE0": 0.692, "r²SCAN": 0.59, "PBEsol": 0.489}, "spin_in_its_sphere_in_HSE06": {"s": 0.013, "p": 0.568}, "isotropic_a_MHz": {"HSE06": -70.5, "DD-PBE0": -71.9, "r²SCAN": -95.2, "PBEsol": -36.9}, "core's_part_of_a_in_HSE06_MHz": 91.9, "axial_b_MHz": {"HSE06": -107, "DD-PBE0": -109, "r²SCAN": -93.4, "PBEsol": -75.7}, "principal_values_in_HSE06_MHz": [-284, 36.5, 36.0], "axis_of_b_in_HSE06": "-0.26 0.00 0.96", "quadrupole_coupling_eQVzz/h_MHz": {"HSE06": -8.89, "DD-PBE0": -9.2, "r²SCAN": -6.8, "PBEsol": -4.25}, "η_in_HSE06": 0.29}, {"nucleus": "¹⁷O", "count": 1, "place_Å": "-0.68 1.55 -3.59", "from_the_nearest_atom_with_the_most_spin_Å": 2.39, "neighbours": "3 Ga at 1.88 to 2.04 Å", "spin_on_each_atom": {"HSE06": 0.27, "DD-PBE0": 0.262, "r²SCAN": 0.284, "PBEsol": 0.277}, "spin_in_its_sphere_in_HSE06": {"s": 0.009, "p": 0.236}, "isotropic_a_MHz": {"HSE06": -56.2, "DD-PBE0": -56.9, "r²SCAN": -62.3, "PBEsol": -34.9}, "core's_part_of_a_in_HSE06_MHz": 38.8, "axial_b_MHz": {"HSE06": -45.2, "DD-PBE0": -44.2, "r²SCAN": -46.7, "PBEsol": -43.7}, "principal_values_in_HSE06_MHz": [-147, -11.0, -10.9], "axis_of_b_in_HSE06": "-0.23 0.02 0.97", "quadrupole_coupling_eQVzz/h_MHz": {"HSE06": 0.7, "DD-PBE0": 0.75, "r²SCAN": 0.6, "PBEsol": 0.69}, "η_in_HSE06": 0.39}, {"nucleus": "⁶⁹Ga", "count": 1, "place_Å": "-0.15 3.13 -0.78", "from_the_nearest_atom_with_the_most_spin_Å": 1.9, "neighbours": "4 O at 1.82 to 1.90 Å", "spin_on_each_atom": {"HSE06": -0.005, "DD-PBE0": -0.005, "r²SCAN": -0.005, "PBEsol": -0.003}, "spin_in_its_sphere_in_HSE06": {"s": -0.004, "p": -0.008, "d": 0.003}, "isotropic_a_MHz": {"HSE06": -60.7, "DD-PBE0": -60.7, "r²SCAN": -61.6, "PBEsol": -49.3}, "axial_b_MHz": {"HSE06": -0.96, "DD-PBE0": -0.96, "r²SCAN": -1.21, "PBEsol": -1.24}, "principal_values_in_HSE06_MHz": [-62.7, -60.5, -59.1], "axis_of_b_in_HSE06": "0.00 1.00 -0.02", "quadrupole_coupling_eQVzz/h_MHz": {"HSE06": 30.2, "DD-PBE0": 30.6, "r²SCAN": 27.0, "PBEsol": 24.5}, "η_in_HSE06": 0.69}, {"nucleus": "⁶⁹Ga", "count": 1, "place_Å": "-3.23 1.55 -1.44", "from_the_nearest_atom_with_the_most_spin_Å": 2.03, "neighbours": "6 O at 1.92 to 2.07 Å", "spin_on_each_atom": {"HSE06": -0.005, "DD-PBE0": -0.005, "r²SCAN": -0.005, "PBEsol": -0.004}, "spin_in_its_sphere_in_HSE06": {"s": -0.003, "p": -0.005}, "isotropic_a_MHz": {"HSE06": -46.0, "DD-PBE0": -45.7, "r²SCAN": -48.0, "PBEsol": -41.5}, "axial_b_MHz": {"HSE06": -0.13, "DD-PBE0": -0.12, "r²SCAN": -0.32, "PBEsol": -0.11}, "principal_values_in_HSE06_MHz": [-46.3, -46.0, -45.8], "quadrupole_coupling_eQVzz/h_MHz": {"HSE06": 11.0, "DD-PBE0": 11.1, "r²SCAN": 10.1, "PBEsol": 9.78}, "η_in_HSE06": 0.98}, {"nucleus": "⁶⁹Ga", "count": 1, "place_Å": "-1.65 0.01 -4.08", "from_the_nearest_atom_with_the_most_spin_Å": 3.28, "neighbours": "4 O at 1.82 to 1.88 Å", "spin_on_each_atom": {"HSE06": -0.003, "DD-PBE0": -0.003, "r²SCAN": -0.003, "PBEsol": -0.001}, "spin_in_its_sphere_in_HSE06": {"s": -0.002, "p": -0.003, "d": 0.002}, "isotropic_a_MHz": {"HSE06": -31.7, "DD-PBE0": -31.0, "r²SCAN": -37.4, "PBEsol": -31.1}, "axial_b_MHz": {"HSE06": 0.48, "DD-PBE0": 0.48, "r²SCAN": 0.7, "PBEsol": 0.78}, "principal_values_in_HSE06_MHz": [-32.6, -31.7, -30.7], "quadrupole_coupling_eQVzz/h_MHz": {"HSE06": 21.6, "DD-PBE0": 21.6, "r²SCAN": 21.0, "PBEsol": 20.6}, "η_in_HSE06": 0.79}, {"nucleus": "⁶⁹Ga", "count": 1, "place_Å": "-1.65 3.09 -4.08", "from_the_nearest_atom_with_the_most_spin_Å": 3.21, "neighbours": "4 O at 1.82 to 1.88 Å", "spin_on_each_atom": {"HSE06": -0.003, "DD-PBE0": -0.003, "r²SCAN": -0.003, "PBEsol": -0.002}, "spin_in_its_sphere_in_HSE06": {"s": -0.002, "p": -0.003, "d": 0.001}, "isotropic_a_MHz": {"HSE06": -29.9, "DD-PBE0": -29.2, "r²SCAN": -35.5, "PBEsol": -29.9}, "axial_b_MHz": {"HSE06": 0.59, "DD-PBE0": 0.59, "r²SCAN": 0.79, "PBEsol": 0.82}, "principal_values_in_HSE06_MHz": [-30.7, -30.2, -28.7], "axis_of_b_in_HSE06": "-0.19 -0.16 0.97", "quadrupole_coupling_eQVzz/h_MHz": {"HSE06": 20.7, "DD-PBE0": 20.7, "r²SCAN": 20.1, "PBEsol": 19.7}, "η_in_HSE06": 0.84}], "agreement_between_methods": {"about": "Each is against HSE06. The overlap is 1 − Σ|s − s′|/Σ(|s| + |s′|) over all atoms, and is 1 where their spins are the same. The counts and the mean are over the shells above that have a principal value of 5 MHz or more in HSE06, and the mean is of the changes' sizes, in the principal value whose axis lies nearest to that of HSE06's largest. DD-PBE0 has nearly HSE06's share of exact exchange in this host, so their agreement is little test.", "DD-PBE0": {"overlap_of_the_atoms'_spins": 0.99, "shells_with_the_same_sign_of_a": "8 of 8", "same_strongest_shell": true, "mean_change_in_the_largest_principal_value_percent": 1}, "r²SCAN": {"overlap_of_the_atoms'_spins": 0.91, "shells_with_the_same_sign_of_a": "8 of 8", "same_strongest_shell": true, "mean_change_in_the_largest_principal_value_percent": 9}, "PBEsol": {"overlap_of_the_atoms'_spins": 0.82, "shells_with_the_same_sign_of_a": "8 of 8", "same_strongest_shell": true, "mean_change_in_the_largest_principal_value_percent": 10}}, "host_crystal": {"space_group": "C2/m", "primitive_cell_Å": ["0.0000 3.0398 0.0000", "-1.3888 0.0000 5.6410", "6.1283 -1.5199 0.0022"], "supercell_matrix": [[-2, -2, -1], [-4, 1, 0], [1, -1, -2]], "nearest_image_Å": 12.6}, "run_times": ["a rough start in PBEsol or PBEsol+U, an HSE06 relaxation, and the couplings in HSE06 and then in the three other methods, in VASP (170 atoms): 4,917 s on 32 vCPUs (Intel Xeon)."]}